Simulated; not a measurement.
{"formula": "Ti6PtZn", "space_group": "Pm-3", "property": "altermagnetism and spin splitting", "method": {"name": "r²SCAN", "program": "dft", "known_error": "Its classing of a given order agreed with a second analysis for all 137 antiferromagnets in our tests, so it is as sure as the calculated order and structure."}, "notes": ["In the calculated order, spins are opposed in half of the Ti–Ti pairs at 2.52 Å and in half at 3.09 Å. The real crystal's pattern can be another.", "The values leave out spin–orbit coupling."], "caution": "The crystal's structure or ground state is in some doubt; see the notes after the results.", "structure": {"cell": {"a": 5.038}, "sites": [["Ti", "6f", 0.2507, 0, 0.5], ["Pt", "1a", 0, 0, 0], ["Zn", "1b", 0.5, 0.5, 0.5]], "relaxed_in": "r²SCAN", "starting_structure": "a calculated one from the Open Quantum Materials Database"}, "values": {"is_altermagnet": false, "largest_spin_moment_within_a_sphere_μB": 0.36}, "ground_state": {"method": "r²SCAN", "program": "dft", "energy_above_hull_meV_per_atom": 14, "magnetic_order": "antiferromagnetic"}, "notes_on_the_results": {"notes": ["It isn't an altermagnet, since a translation takes one spin's atoms to the other's, which makes the two spins' bands the same at every k-point. None of the orders that were searched is one.", "The remaining notes are on the crystal's structure and ground state.", "DFT often gives a metal weak moments that the real one lacks, so this one's may not be real.", "In its magnetic order, a distortion strains the crystal by up to 0.2% and shifts atoms by up to 0.01 Å, which is averaged out in the structure that is given."]}}